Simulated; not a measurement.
{"defect": "a vacancy of O", "passivant": "F", "place": "0.5 Å into the amorphous HfO₂ from interface 1, amorphous La₂O₃ under amorphous HfO₂", "stack": "amorphous La₂O₃ on amorphous HfO₂", "series": ["the passivants of one O vacancy (at O190, a vacancy of O) in a stack of amorphous La₂O₃ on amorphous HfO₂, by the passivant"], "model": "The clean cell has 210 atoms and is 11.0 × 11.0 Å in the plane. It repeats 13 Å of amorphous La₂O₃ and 12 Å of amorphous HfO₂, with no vacuum. The periodic stack has 13 Å of amorphous La₂O₃ and 12 Å of amorphous HfO₂, with two abrupt interfaces and no hydrogen. Both glasses were melted and quenched together, with walls to keep their cations from mixing, on the learned potential NEP89, and then annealed on the learned potential PET-MAD, while a restraint kept the layers from polarising along the normal. This one was chosen from 8 that r²SCAN relaxed, by their energies, gaps, built-in fields and odd coordinations. r²SCAN aged it by keeping whichever of 280 local disturbances lowered it, and relaxed its atoms and its period at a fixed area. It is one model of many possible local structures.", "method": "Plane-wave PAW DFT in our DFT code, with waves that fade out about a cutoff of 510 eV and end at 561, the one k-point (¼, ¼, ¼) and 0.01 eV of Gaussian smearing. The meta-GGA r²SCAN and the screened hybrid HSE06 each relaxed all the atoms, at a fixed lattice. The learned potential PET-MAD, which knows no charge, relaxed 40 starts of the bare defect and 46 with the passivant, and proposed their forms. Rough neutral single points, and then the relaxed states' orbitals, suggested which charges could be stable with the Fermi level between about -0.7 and 5.0 eV on HSE06's scale below. No charge past ±4 was tried, nor past ±2 in a cell that differs from the clean one only by an O atom or an added H. r²SCAN relaxed the likeliest forms, and any that were built by rule, with the charge +2, +1, 0, −1 or −2 when bare and +1 or 0 with the passivant. In each charge that the bare defect or the passivated one held, it also relaxed any new form among the lowest two that another learned potential found from those forms and 32 or more distortions. For the bare and the passivated defect that search had two rounds, whose starts and forms are counted together, repeats included. The second had more and other distortions, and handed up to twice as many forms to r²SCAN. HSE06 relaxed the lowest of them, and further starts. Each charge's lowest state was then solved again with a free spin and a search for lower electronic states. A charge counts only if it stays at the defect, and its periodic images are removed by this study's own solution of Komsa and Pasquarello's model for layered dielectrics. The single points are only of the charges that HSE06 holds. So small a cell can't show a shallow level. A layer's band edges are calculated apart, in the same functional on a k-mesh, and lined up by the potential at its inner atoms. They are the bulk material's, and lack a thin layer's confinement, though a monolayer's are those of the lone sheet. A crystal's have r²SCAN's shift from spin–orbit coupling, which nothing else has, and a glass's lie in the tails of its bands. No energy has vibrations or temperature.", "known_errors": "Against 10 measured activation energies of H₂'s reaction with dangling bonds and of the H's loss, with zero-point terms, HSE06 was 0.35 eV off on average (16% of their size). That missed our marks, but beat predicting no change between like cases. The others' mean misses were: HISS 0.36 eV (17%), r²SCAN 0.39 eV (18%). At the Si and Ge of a channel, its barriers counted from H₂ in the gas were on average 0.33 eV too low (21%), and its energies to free an H atom 0.48 eV too high (18%). Some of the measured barriers count from H₂ dissolved in the oxide, which could move that first error by 0.1 eV (6%) either way. Those are all in Si, SiGe, SiC or SiO₂, and no other material's, passivant's or step's energy was checked. r²SCAN's anharmonic X–H stretches were on average 2.6% from 12 measured ones, some of them on free surfaces. That failed our check, as it did no better between like cases than predicting no change. Against 10 measured levels of dangling bonds at Si and SiC under SiO₂, HSE06 was 0.58 eV off on average (28% of the gap). That failed our check, as it did no better between like cases than predicting no change. On Si its +1/0 levels were on average 0.31 eV too low (28%), and its 0/−1 levels 0.13 eV too high (12%). On SiC those of a C adatom over a second-layer C, which may not be the measured centre, were 2.01 eV too high (62%). Against 46 measured levels of main-group defects in bulk crystals, placed in the middle of such stacks' channels, HSE06 gave a value for 43, and was 0.13 eV off on average (7% of the gap). That missed our marks, but beat predicting no change between like cases. Against 24 measured levels of transition metals placed likewise, HSE06 was 0.18 eV off on average (13% of the gap). That passed our check. Against 9 measured levels in insulators, which are less surely assigned, HSE06 gave a value for 7, and was 0.54 eV off on average (8% of the insulator's calculated gap), mostly too low. That missed our marks, but beat predicting no change between like cases. Against 36 measured valence offsets at insulators, HSE06 was 0.73 eV off on average (36% of their size), mostly too low. That missed our marks, but beat predicting no change between like cases. HSE06's isotropic hyperfine couplings were a median of 22% from 9 measured ones. That missed our marks, but beat predicting no change between like cases. A 4×4 k-mesh moved r²SCAN's formation energies of seven defects by up to 0.03 eV (about 1%) in a stack on Si that is 12 Å wide, and a Si vacancy's by 0.18 eV (about 5%) in one of 11 Å. The search for forms had one round unless the method says two, and it can miss a lower one, above all in a glass. After one round, a harder search put some charge over 0.1 eV lower in r²SCAN in 18 of 70 random defects, by 0.55 eV on average (19% of those formation energies) and up to 1.3. After two, a third round did so in 8 of 50 others, by 0.47 eV on average (23% of those formation energies) and up to 1.0. A state with fewer than two unpaired electrons had our DFT code's light search for lower electronic states, and its standard one lowered none of 180 such states. In 139 defects, VASP's r²SCAN levels on the same structures differed by 0.02 eV on average (0.8% of the first layer's HSE06 gap). In 73 cases drawn at random, a wider search from another seed found a passivated form over 0.1 eV lower in r²SCAN for 21, by up to 3.44 eV (74% of its binding energy). In 69 cases, VASP's r²SCAN binding energy on the same structures differed by 0.03 eV on average (0.5%).", "notes": ["The lone interstitial: In HSE06's charge −1 it brings the new bonds La27–O187, Hf93–F211, Hf100–F211, Hf105–O132, Hf123–F211 and Hf129–O189.", "Bare: No vacancy was annealed. An ionic glass can close up around an ionised one, so charge +2 may reach lower forms, which would raise its levels. In two bulk cells of amorphous IGZO, anneals gained 0.5 to 0.9 eV, though much of that may have been the glass's own ageing.", "Bare: A level within about 1 eV of an edge of amorphous HfO₂ may be that of a carrier which the glass traps by itself, beside the defect.", "With the passivant: Other charges were tried only in r²SCAN, which gave none that HSE06 took up. This cell can't show a shallow level."], "conventions": "Edges, levels and orbitals count from each functional's own valence edge of amorphous La₂O₃, where that layer comes nearest to the bare defect, though a lone interstitial inside that layer counts from the edge at its own place. A built-in field makes that edge vary with depth, which moves any energy that changes the charge. A binding energy is what it takes to remove the passivant, and a reaction energy is negative where passivation gives energy off. An energy at an edge or at mid-gap has the Fermi level there in amorphous La₂O₃, and each defect in its lowest held charge. Atoms keep their numbers in the clean stack, added ones follow those, and z runs across the layers. Each near atom is at its periodic image nearest the defect, so a bond may cross the cell's edge. An IAO charge is an atom's charge in our DFT code's intrinsic atomic orbitals.", "band_edges_eV": {"HSE06": {"amorphous La₂O₃": {"valence": 0.0, "conduction": 4.72}, "amorphous HfO₂": {"valence": -0.68, "conduction": 4.87}}, "HISS": {"amorphous La₂O₃": {"valence": 0.0, "conduction": 5.35}, "amorphous HfO₂": {"valence": -0.84, "conduction": 5.52}}, "TASK": {"amorphous La₂O₃": {"valence": 0.0, "conduction": 4.85}, "amorphous HfO₂": {"valence": -0.67, "conduction": 4.64}}, "r²SCAN": {"amorphous La₂O₃": {"valence": 0.0, "conduction": 3.73}, "amorphous HfO₂": {"valence": -0.56, "conduction": 3.88}}}, "binding_energy_eV": {"against a free F atom": {"with both in charge +1": {"HSE06": 6.75, "HISS": 7.0, "r²SCAN": 7.03}, "at the valence edge": {"HSE06": 3.18, "HISS": 2.92, "r²SCAN": 4.17}, "at mid-gap": {"HSE06": 5.55, "HISS": 5.6, "r²SCAN": 6.04}, "at the conduction edge": {"HSE06": 4.9, "HISS": 5.0, "r²SCAN": 6.07}}, "against interstitial F, as found at one place 5.8 Å into the amorphous HfO₂": {"at the valence edge, where HSE06 gives that the charge −1": {"HSE06": 2.08, "r²SCAN": 1.99}, "at mid-gap, where HSE06 gives that the charge −1": {"HSE06": 2.08, "r²SCAN": 1.99}}}, "reaction_energy_at_mid-gap_eV": {"exchanging atoms with F₂ molecules": {"HSE06": -4.77, "HISS": -4.95, "r²SCAN": -5.18}, "from HF, giving off 1/2 H₂": {"HSE06": -1.86, "HISS": -1.91, "r²SCAN": -2.37}}, "effect on the gap of amorphous La₂O₃": {"bare, it has a deep level in the gap; with the passivant, it has the charge +1 across the gap, as a fixed charge or an ionised donor": ["HSE06", "HISS", "r²SCAN"]}, "lowest_held_charges_as_the_Fermi_level_rises_through_that_gap": {"bare": {"HSE06": ["+2", "+1", "0", "−1", "−2"], "HISS": ["+2", "+1", "0", "−1", "−2"], "TASK": ["+2", "+1", "0", "−1", "−2"], "r²SCAN": ["+2", "+1", "0", "−1"]}, "passivated": {"HSE06": ["+1"], "HISS": ["+1"], "r²SCAN": ["+1"]}}, "charge_transition_levels_eV": {"bare": {"+2/+1": {"HSE06": 3.57, "HISS": 4.07, "TASK": 3.18, "r²SCAN": 2.86}, "+1/0": {"HSE06": 3.62, "HISS": 4.17, "TASK": 3.21, "r²SCAN": 3.0}, "0/−1": {"HSE06": 4.29, "HISS": 4.89, "TASK": 3.58, "r²SCAN": 3.5}, "−1/−2": {"HSE06": 4.41, "HISS": 5.0, "TASK": 3.96, "r²SCAN": 3.75}}, "passivated": "No deep level was found."}, "agreement_of_the_functionals": {"spread_of_the_binding_energy_at_mid-gap": "0.49 eV, or 9% of HSE06's binding energy", "all_give_the_reaction_with_the_elements_one_sign": true, "all_give_one_effect_on_the_gap": true}, "bare_at_mid-gap_in_HSE06": [{"charge": "+2", "net_spin_moment_mu_B": 0, "atoms": [{"atom": "Hf107", "bonds_angstrom": {"O135": 2.09, "O165": 2.11, "O147": 2.113, "O179": 2.148, "O152": 2.167, "O140": 2.226, "O151": 2.261}, "iao_charge": 1.54, "iao_charge_in_the_clean_stack": 1.56}, {"atom": "Hf116", "bonds_angstrom": {"O81": 1.959, "O156": 2.056, "O80": 2.063, "O151": 2.133, "O85": 2.168, "O131": 2.187}, "iao_charge": 1.45, "iao_charge_in_the_clean_stack": 1.47}, {"atom": "La35", "bonds_angstrom": {"O64": 2.264, "O194": 2.379, "O169": 2.424, "O58": 2.428, "O62": 2.488, "O87": 2.677, "O81": 3.046}, "iao_charge": 1.13, "iao_charge_in_the_clean_stack": 1.14}, {"atom": "La26", "bonds_angstrom": {"O81": 2.384, "O40": 2.42, "O47": 2.451, "O62": 2.468, "O75": 2.581, "O65": 2.608, "O135": 2.672}, "iao_charge": 1.16, "iao_charge_in_the_clean_stack": 1.14}, {"atom": "La13", "bonds_angstrom": {"O204": 2.283, "O37": 2.381, "O76": 2.445, "O69": 2.504, "O38": 2.529, "O44": 2.676}, "iao_charge": 1.1, "iao_charge_in_the_clean_stack": 1.11}, {"atom": "O41", "bonds_angstrom": {"La25": 2.384, "La6": 2.509, "La31": 2.526, "La27": 2.621}, "bond_angles_degrees": [87.4, 98.2, 100.0, 105.8, 112.3, 149.2], "iao_charge": -0.77, "iao_charge_in_the_clean_stack": -0.76}, {"atom": "La14", "bonds_angstrom": {"O181": 2.283, "O57": 2.358, "O79": 2.365, "O76": 2.416, "O197": 2.458}, "iao_charge": 1.1, "iao_charge_in_the_clean_stack": 1.14}, {"atom": "O47", "bonds_angstrom": {"La21": 2.375, "La26": 2.451, "La2": 2.452, "La4": 2.696}, "bond_angles_degrees": [87.2, 96.8, 99.3, 102.2, 126.3, 137.1], "iao_charge": -0.76, "iao_charge_in_the_clean_stack": -0.78}], "distances_across_the_defect_angstrom": {"Hf107–Hf116": 3.87, "Hf116–La35": 3.92, "Hf116–La26": 4.17, "Hf107–La26": 4.2, "La35–La26": 4.36, "Hf107–La35": 4.52}, "new_bonds_angstrom": {"La26–O47": 2.45, "La27–O41": 2.62, "La35–O81": 3.05, "Hf107–O140": 2.23}, "broken_bonds_angstrom": {"La13–O41": 3.93, "La14–O47": 4.39, "La18–O37": 3.39, "Hf119–O140": 2.9}, "largest_move_of_a_host_atom_angstrom": {"within 5 Å": 1.43, "beyond": 0.85}}], "passivated_in_HSE06": [{"charge": "+1", "net_spin_moment_mu_B": 0, "atoms": [{"atom": "F211", "bonds_angstrom": {"Hf107": 2.164, "Hf116": 2.211, "La35": 2.55}, "bond_angles_degrees": [107.9, 117.3, 132.8], "iao_charge": -0.46}, {"atom": "La13", "bonds_angstrom": {"O204": 2.283, "O37": 2.386, "O76": 2.461, "O69": 2.475, "O38": 2.526, "O44": 2.688}, "iao_charge": 1.08, "iao_charge_in_the_clean_stack": 1.11}, {"atom": "O41", "bonds_angstrom": {"La25": 2.375, "La6": 2.506, "La31": 2.519, "La27": 2.65}, "bond_angles_degrees": [87.0, 97.9, 100.2, 106.3, 111.9, 149.0], "iao_charge": -0.77, "iao_charge_in_the_clean_stack": -0.76}, {"atom": "La14", "bonds_angstrom": {"O181": 2.285, "O57": 2.36, "O79": 2.368, "O76": 2.413, "O197": 2.459}, "iao_charge": 1.1, "iao_charge_in_the_clean_stack": 1.14}, {"atom": "O47", "bonds_angstrom": {"La2": 2.341, "La21": 2.362, "La26": 2.575, "La4": 2.712}, "bond_angles_degrees": [91.4, 93.6, 97.4, 98.7, 120.8, 142.7], "iao_charge": -0.75, "iao_charge_in_the_clean_stack": -0.78}], "new_bonds_angstrom": {"La26–O47": 2.57, "La27–O41": 2.65, "La35–O206": 3.02, "La35–F211": 2.55, "Hf107–F211": 2.16, "Hf116–F211": 2.21}, "broken_bonds_angstrom": {"La13–O41": 3.9, "La14–O47": 4.21}, "largest_move_of_a_host_atom_angstrom": {"within 5 Å": 1.03, "beyond": 0.84}, "included_correction_for_periodic_images_eV": 0.03, "near_atoms_angstrom": {"F211": [0.0, 0.0, 0.0], "Hf107": [-1.22, -0.99, 1.49], "Hf116": [-1.03, 1.86, -0.6], "O151": [-2.15, 0.9, 0.94], "La35": [2.45, -0.25, -0.68], "O152": [0.59, -0.09, 2.53], "O81": [-1.47, 0.56, -2.08], "O62": [0.84, -2.08, -1.47], "O131": [0.41, 2.42, 1.22], "O135": [-1.42, -2.53, 0.04], "O194": [2.12, -1.96, 0.98], "O80": [0.3, 2.68, -1.85], "La26": [-1.41, -1.69, -2.49], "Hf92": [0.58, -3.32, 0.03], "O179": [0.02, -2.63, 2.12], "O64": [1.98, 0.11, -2.91], "O169": [3.13, 1.16, 1.15], "La21": [0.33, 1.32, -3.81], "O47": [-0.95, -0.45, -4.71], "La4": [-3.59, -0.12, -5.26], "La2": [-0.83, -2.31, -6.12], "O37": [-3.02, 2.14, -5.56], "O69": [5.28, 0.99, -5.9], "O79": [-1.62, -1.02, -8.07], "O181": [-0.12, 3.19, -7.83], "La14": [-0.94, 1.19, -8.58], "O38": [-4.37, 5.11, -5.79], "La13": [-4.71, 2.94, -7.04], "O204": [4.27, 4.0, -7.05], "O76": [-3.32, 1.63, -8.59], "O197": [0.64, 0.07, -10.09], "O44": [-3.55, 4.81, -8.6], "La31": [3.13, 0.74, -9.98], "O57": [-1.06, 2.39, -10.61], "La6": [-3.46, 2.53, -10.83], "O41": [5.07, 2.2, -10.67], "La25": [4.35, 4.44, -10.37], "La27": [4.65, 1.34, 11.72]}}], "higher_forms_with_the_passivant": {"charge +1": {"r²SCAN": [{"eV_higher": 0.35, "net_spin_moment_mu_B": 0, "new_bonds_angstrom": {"La3–O80": 2.51, "La15–O80": 2.55, "La22–O64": 2.81, "La22–O193": 3.09, "La23–O52": 2.71, "La26–O47": 2.61, "La27–O41": 2.64, "La32–O81": 2.8, "La35–O206": 3.02, "La35–F211": 2.6, "O64–Hf116": 2.08, "Hf107–F211": 2.05, "Hf116–F211": 2.29}, "broken_bonds_angstrom": {"La3–O38": 3.75, "La3–O166": 3.16, "La8–O204": 3.42, "La9–O52": 3.22, "La13–O41": 3.96, "La14–O47": 4.21, "La17–O64": 5.0, "La18–O37": 3.42, "La23–O44": 3.18, "La28–O64": 3.92}}]}}, "charges_tried_and_not_held_with_the_passivant": {"r²SCAN": {"0": "an electron lay in the stack's own empty states, wholly or in part"}}, "run_times": ["r²SCAN relaxation in our DFT code (210 atoms): 86 s on 16 vCPUs (AMD EPYC).", "search of the defect's forms with the learned potential PET-MAD, 6 runs (209 to 211 atoms): 161 to 661 s each on 16 vCPUs (AMD EPYC, Intel Xeon).", "r²SCAN single point with a search for lower states in our DFT code (210 atoms): 409 s on 16 vCPUs (AMD EPYC).", "r²SCAN rough single points on the proposed forms in our DFT code, 11 runs (209 to 211 atoms): 178 to 483 s each on 16 vCPUs (AMD EPYC, AMD EPYC 9755, Intel Xeon, Intel Xeon 6975P-C).", "r²SCAN relaxation in our DFT code, 36 runs (209 to 211 atoms): 13 to 38 s each on one H100.", "relaxations with a learned potential, and not DFT, 14 runs (209 to 211 atoms): 4 to 18 s each on one shared H100.", "r²SCAN single point with a search for lower states in our DFT code, 7 runs (209 to 211 atoms): 17 to 32 s each on one H100.", "HSE06 relaxation in our DFT code (210 atoms): 26 s on one H200.", "HSE06 single point with a search for lower states in our DFT code (210 atoms): 53 s on one H200.", "HSE06 relaxation in our DFT code, 8 runs (209 to 211 atoms): 20 to 70 s each on one H100.", "HSE06 single point with a search for lower states in our DFT code, 7 runs (209 to 211 atoms): 55 to 83 s each on one H100.", "HISS single point with a search for lower states in our DFT code, 6 runs (209 to 210 atoms): 69 to 111 s each on one H100.", "HISS single point with a search for lower states in our DFT code (210 atoms): 81 s on one H200.", "TASK single point with a search for lower states in our DFT code, 5 runs (209 atoms): 19 to 34 s each on one H100.", "TASK single point with a search for lower states in our DFT code (210 atoms): 364 s on 16 vCPUs (AMD EPYC)."]}